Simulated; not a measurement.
{"formula": "Na2NpSbTe4", "space_group": "P2/m", "property": "Mössbauer parameters", "of": {"nucleus": "237Np"}, "method": {"name": "r²SCAN+rVV10", "program": "dft", "known_error": "In our tests its isomer shifts missed 6 measured ones by 6 mm/s on average, of a range of 92."}, "notes": ["The parameters are for atoms at rest. They are calculated with harder PAW data than usual. Velocities are for the γ ray of 59.54 keV. The coupling is eQVzz, for the ground level's tabulated quadrupole moment Q of +3886 mb (Stone, IAEA, INDC(NDS)-0833, 2021).", "The isomer shift is against NpAl₂, from the density at the nucleus by a straight line that is fitted to the measured shifts of 6 sites. So few sites, of which only one is in a metal, make the known error itself unsure. The one of Np(VI) was missed by 16 mm/s when it was left out of the fit. We haven't compared this nucleus's calculated couplings with measured ones.", "Spin–orbit coupling is left out, which can move the gradients at and beside Np, Sb and Te. In our tests it moved some heavy elements' by next to nothing, and Bi's in Bi₂Se₃ by over half.", "The gradients are those of the magnetic state, whose order, uneven filling of the orbitals or slight distortion can give a site a gradient or an asymmetry that the structure's symmetry forbids.", "The remaining notes are on the crystal's structure and ground state.", "A partly filled 5f shell has several states in r²SCAN, and a calculation can end in one that is up to 0.1 eV per atom above the lowest, with another gap and another ranking of the magnetic orders.", "The ground state's moments on neptunium are the spins alone, without the orbital moments that spin–orbit coupling brings. The real moments on neptunium, and their order, may be quite different, or they may vanish.", "The ground state's two gaps alone don't show whether spin–orbit coupling has inverted the bands.", "With moments on an open 5f shell, the gap in r²SCAN+rVV10 was typically one to two thirds of HSE06's in our tests, both without spin–orbit coupling, which may narrow them.", "With spin–orbit coupling a gap in r²SCAN+rVV10 is usually too narrow, unless the bands are inverted, so it needn't be nearer the real one than the gap without.", "r²SCAN+rVV10 can choose the wrong magnetic order, or give one to a crystal that really has none."], "caution": "The crystal's structure or ground state is in some doubt; see the notes after the results.", "structure": {"cell": {"a": 7.738, "b": 4.447, "c": 7.862, "beta": 109.04}, "sites": [["Na", "1a", 0, 0, 0], ["Na", "1e", 0.5, 0.5, 0], ["Np", "1f", 0, 0.5, 0.5], ["Sb", "1g", 0.5, 0, 0.5], ["Te", "2m", 0.253, 0, 0.7404], ["Te", "2n", 0.2603, 0.5, 0.2636]], "relaxed_in": "r²SCAN+rVV10", "starting_structure": "a calculated one from the Alexandria database"}, "values": {"sites": {"Np": {"isomer_shift_mm_per_s": 23, "quadrupole_coupling_mm_per_s": null}}}, "ground_state": {"method": "r²SCAN+rVV10", "program": "dft", "energy_above_hull_meV_per_atom": 9, "magnetic_order": "antiferromagnetic", "kind_of_order_is_decided_in_this_method": false}, "notes_on_the_results": {"notes": ["At Np the calculation gives a quadrupole coupling eQVzz of +4.06 mm/s, from Vzz = +2.08 towards a neighbouring Te and η = 0.76, with Vzz in 10²¹ V/m².", "No quadrupole coupling is given as a value, since the f shell may be partly filled, and this calculation can't be relied on for which of its orbitals are filled.", "No hyperfine field is given, since at Np it usually comes mostly from the 5f electrons' orbital moment, which needs spin–orbit coupling.", "The remaining notes are on the crystal's structure and ground state.", "Its orders lie further apart than couplings of spins could put them, mostly by their fillings of the 5f orbitals, so the order is in doubt."]}, "run_times": {"this_property": ["r²SCAN+rVV10 single point with electric field gradients, with its SCF unconverged (16 atoms, 72 k-points, spin-polarised, 800 eV cutoff): 27 min on 16 vCPUs (Intel Xeon).", "r²SCAN+rVV10 single point with electric field gradients (16 atoms, 72 k-points, spin-polarised, 800 eV cutoff): 11 min on 16 vCPUs (Intel Xeon).", "Together these used 10 vCPU-hours."]}}